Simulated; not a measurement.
{"formula": "CaI2", "space_group": "P-3m1", "property": "phonon spectrum", "method": {"name": "harmonic phonons by finite displacements in r²SCAN+rVV10", "program": "The DFT code for the forces and phonopy 4.13 for the interpolation, with our own scripts for the force constants and sums", "known_error": "In our tests of r²SCAN on insulators without moments, the highest optical frequency at Γ, without any longitudinal shift, was typically 1.3% from the measured one (91 crystals) and the entropy at 298 K 1.2% (62), with nine in ten within about 6 and 4%, but one soft polar mode was 30% too low."}, "notes": ["The force constants are from frozen waves at 14 distinct wavevectors, on a superlattice that is at least 20 Å across.", "The LO–TO splitting is from Born charges and ε∞ found by perturbation theory with r²SCAN.", "The optical frequencies at Γ are without the shift of the longitudinal modes.", "The sums over the modes are given whether or not the crystal survives to each temperature, and leave out anharmonicity and thermal expansion.", "An instability between the calculated wavevectors could be missed, as could a weak one to a uniform strain.", "The Debye temperature is that of a Debye spectrum with the same mean frequency, and can lie far from the usual one, which rests on the sound waves.", "The dispersion's lines are in the reciprocal axes of the conventional cell, and run from Γ up to the wave that doubles the primitive cell. A point with * is interpolated, which is least sure for the lowest branches, and can make a real mode imaginary. At ζ = 0 the longitudinal modes have their shift for that direction.", "The values leave out spin–orbit coupling.", "The remaining notes are on the crystal's structure and ground state.", "The gap of a halide in r²SCAN+rVV10 is typically 25 to 35% too narrow, by our tests.", "With spin–orbit coupling a gap in r²SCAN+rVV10 is usually too narrow, so it needn't be nearer the real one than the gap without."], "caution": "The crystal's structure or ground state is in some doubt; see the notes after the results.", "structure": {"cell": {"a": 4.468, "c": 6.975}, "sites": [["Ca", "1a", 0, 0, 0], ["I", "2d", "1/3", "2/3", 0.254]], "relaxed_in": "r²SCAN+rVV10", "starting_structure": "a calculated one from the Materials Project"}, "values": {"has_imaginary_modes": false, "highest_frequency_cm-1": 229, "optical_frequencies_at_gamma_cm-1": [72, 72, 97, 161, 161, 208], "highest_longitudinal_frequency_at_gamma_cm-1": 229, "frequencies_at_zone_boundary_cm-1": {"A": [19, 19, 36, 70, 70, 91, 161, 161, 228], "L": [40, 47, 71, 74, 80, 94, 158, 162, 214], "M": [46, 50, 68, 73, 81, 91, 158, 162, 217]}, "dispersion_cm-1": {"(ζ, 0, 0)": {"ζ = 0": [0, 0, 0, 72, 72, 97, 161, 208, 211], "ζ = 1/8*": [13, 17, 31, 72, 76, 96, 161, 199, 211], "ζ = 1/4*": [27, 33, 56, 71, 81, 93, 161, 180, 213], "ζ = 3/8*": [40, 45, 70, 70, 82, 91, 162, 164, 216], "ζ = 1/2": [46, 50, 68, 73, 81, 91, 158, 162, 217]}, "(ζ, ζ, 0)": {"ζ = 0": [0, 0, 0, 72, 72, 97, 161, 208, 211], "ζ = 1/6": [28, 44, 59, 75, 79, 92, 161, 180, 209], "ζ = 1/4*": [38, 61, 68, 77, 78, 90, 158, 176, 202], "ζ = 1/3": [40, 67, 67, 80, 80, 89, 156, 188, 188], "ζ = 1/2": [46, 50, 68, 73, 81, 91, 158, 162, 217]}, "(0, 0, ζ)": {"ζ = 0": [0, 0, 0, 72, 72, 97, 161, 161, 229], "ζ = 1/8*": [7, 7, 13, 72, 72, 97, 161, 161, 229], "ζ = 1/4*": [14, 14, 24, 70, 70, 95, 161, 161, 228], "ζ = 3/8*": [17, 17, 32, 70, 70, 92, 161, 161, 228], "ζ = 1/2": [19, 19, 36, 70, 70, 91, 161, 161, 228]}}, "density_of_states": {"bin_width_cm-1": 20, "percent_of_modes": [1, 11, 13, 25, 17, 0, 0, 4, 15, 5, 9, 0]}, "mean_frequency_cm-1": 103, "mean_frequency_by_element_cm-1": {"Ca": 165, "I": 72}, "debye_temperature_of_the_mean_frequency_K": 198, "widest_gap_cm-1": 59, "branch_groups": [{"branches": 6, "range_cm-1": [0, 97], "kinetic_energy_percent": {"I": 94}}, {"branches": 3, "range_cm-1": [156, 229], "kinetic_energy_percent": {"Ca": 88, "I": 12}}], "zero_point_energy_meV_per_atom": 19.2, "vibrational_free_energy_meV_per_atom": {"50 K": 17, "100 K": 9, "200 K": -23, "298 K": -67, "600 K": -244, "1000 K": -539}, "vibrational_entropy_J_per_K_mol_atoms": {"50 K": 10.3, "100 K": 22.2, "200 K": 37.6, "298 K": 47.2, "600 K": 64.4, "1000 K": 77.0}, "isochoric_heat_capacity_J_per_K_mol_atoms": {"50 K": 13.8, "100 K": 20.3, "200 K": 23.5, "298 K": 24.3, "600 K": 24.8, "1000 K": 24.9}, "isochoric_specific_heat_at_298_K_J_per_g_K": 0.248, "mean_on_site_force_constant_N_per_m": {"Ca": 70, "I": 48}, "rms_displacement_along_one_axis_at_298_K_Å": {"Ca": 0.153, "I": 0.153}, "rms_displacement_along_one_axis_at_0_K_Å": {"Ca": 0.058, "I": 0.048}, "rms_displacement_by_axis_at_298_K_Å": {"Ca": {"c": 0.182, "perpendicular to c": 0.136}, "I": {"c": 0.154, "perpendicular to c": 0.153}}}, "measured": ["Measured: heat capacity 77.16 J/(mol K) (single crystal, 298 K).", "Measured: heat capacity 18.4 cal/(mol K), or 25.7 J/(K·mol of atoms) (298.15 K).", "Measured: standard entropy 142 J/(mol K) (single crystal, 298 K).", "Measured: standard entropy 142 J/(mol K) (298 K)."], "ground_state": {"method": "r²SCAN+rVV10", "program": "dft", "energy_above_hull_meV_per_atom": 0, "magnetic_order": "none"}, "notes_on_the_results": {"notes": ["The zone's boundary is listed only where a wave doubles the cell. The softest mode there has 86% of its kinetic energy on I and 14% on Ca, and moves the atoms mostly perpendicular to c.", "The remaining notes are on the crystal's structure and ground state.", "Learned potentials relaxed some other structures of this formula and put them higher, and DFT didn't calculate them, so one may still be lower."]}, "run_times": {"this_property": ["r²SCAN+rVV10 single point, 23 runs: from 7 s (3 atoms, 144 k-points) to 28 s (9 atoms, 48 k-points) on 4 vCPUs (AMD EPYC), summing to 6.9 min.", "r²SCAN+rVV10 single point, 26 runs (18 atoms, 24 k-points): 11 to 22 s each on 16 vCPUs (AMD EPYC), summing to 7.5 min.", "r²SCAN DFPT permittivity and Born charges with their ground state (3 atoms, 100 k-points, further k-points of its own for the field's response): 12 s on 4 vCPUs (AMD EPYC).", "phonopy, phonon spectrum and thermal properties from given force constants (3 atoms): 2 s on 4 vCPUs (AMD EPYC).", "phonopy, phonon density of states from given force constants (3 atoms): 2 s on 4 vCPUs (AMD EPYC).", "phonopy, phonon dispersion from given force constants (3 atoms): 2 s on 4 vCPUs (AMD EPYC).", "Together these used 2.5 vCPU-hours."]}}